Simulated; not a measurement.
{"formula": "Rb2TiI6", "space_group": "Fm-3m", "property": "refractive index and optical absorption", "method": {"name": "r²SCAN+rVV10 by independent particles, moved to HSE06's gap, without excitons, local fields, phonons or spin–orbit coupling", "program": "dft", "known_error": "In our tests on 54 crystals with direct gaps over 1.2 eV, it missed the refractive index measured below the gap by 3% on average, while Abbe numbers were about a quarter too high, and absorption near the edge was often only half the measured."}, "notes": ["If p, d or f levels of I form a band edge, spin–orbit coupling mixes them, which can brighten a weak or forbidden transition, though not one that parity forbids.", "The onsets share the error of HSE06's gap. We have no test on such crystals, and in our tests on other compounds of early transition metals HSE06 was usually wider than the measured gap, mostly an edge of absorption, by 0.4 to 1.0 eV.", "The remaining notes are on the crystal's structure and ground state.", "With spin–orbit coupling a gap in r²SCAN+rVV10 is usually too narrow, so it needn't be nearer the real one than the gap without."], "caution": "Some of these results are doubtful; see the notes after them.", "structure": {"cell": {"a": 11.277}, "sites": [["Rb", "8c", 0.25, 0.25, 0.25], ["Ti", "4a", 0, 0, 0], ["I", "24e", 0.244, 0, 0]], "relaxed_in": "r²SCAN+rVV10", "starting_structure": "a calculated one, made by putting other elements into a structure from the Materials Project or the Crystallography Open Database and relaxing it with the learned potential PET-OMat"}, "values": {"refractive_index_at_long_wavelengths": 2.33, "electronic_permittivity": 5.43, "refractive_index_at_589_nm": 3.52, "abbe_number": null, "onset_of_direct_absorption_at_1_per_μm_eV": 1.84, "onset_above_band_gap_eV": 0.12, "onset_of_direct_absorption_at_10_per_μm_eV": 2.12, "direct_absorption_at_589_nm_per_μm": 8.9, "efficiency_of_an_ideal_solar_cell_0.5_μm_thick_by_direct_absorption_percent": 24.4}, "ground_state": {"method": "r²SCAN+rVV10", "program": "dft", "energy_above_hull_meV_per_atom": 0, "magnetic_order": "none"}, "notes_on_the_results": {"notes": ["Every transition is moved up by 0.76 eV, which makes the least direct gap 1.74 eV, as in HSE06. The band gap in HSE06 is 1.71 eV, and without phonons nothing is absorbed between the two.", "The transition across r²SCAN+rVV10's least direct gap, at Γ, is forbidden or nearly so: its Kane energy 2|p|²/m is under 0.01 eV. The first transition at that point whose mean Kane energy is 1 eV or more lies 0.31 eV higher.", "Up to 9 eV, the mean ε₂, smoothed by 0.1 eV, has 5 peaks, of which the lowest in energy and the most prominent are 10 at 2.3 eV, 4.6 at 3.9 eV, 3.4 at 5.6 eV and 6.5 at 7.9 eV.", "Light of 589 nm lies above the direct gap, so the index there is the real part of a complex one, which we haven't tested and which can change fast with the wavelength. The index doesn't rise from 656 nm to 486, where it is 2.94 and 1.40, so it has no Abbe number.", "Sunlight (AM1.5G) offers 22.2 mA/cm² above the band gap of 1.71 eV, of which a film 500 nm thick on a mirror, with no reflection at its front, absorbs 18.8. With only the radiative loss of a perfect absorber with that gap, a film's efficiency would be 24.4%.", "Spin–orbit coupling, which is left out, narrows the least direct gap by 0.17 eV, and may move the onsets by as much. The absorption at 589 nm could then be much stronger.", "The remaining notes are on the crystal's structure and ground state.", "At its size, the gap in r²SCAN+rVV10 is typically 20 to 40% too narrow, by our tests, and can be under half the real one."]}, "run_times": {"this_property": ["HSE06 single point (9 atoms, 4×4×4 k-mesh): 19 s on 16 vCPUs (AMD EPYC).", "r²SCAN+rVV10 single point with independent-particle optics (9 atoms, 5×5×5 k-mesh, 132 bands, k·p interpolation between the k-points): 22 s on 4 vCPUs (AMD EPYC).", "r²SCAN+rVV10 single point with independent-particle optics (9 atoms, 5×5×5 k-mesh, 1 k-point for the optics, 22 empty bands): 18 s on 4 vCPUs (AMD EPYC).", "Together these used 7.7 vCPU-minutes."]}}